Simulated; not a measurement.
{"formula": "Tl3AgF6", "space_group": "C2/m", "property": "effective masses", "method": {"name": "r²SCAN without spin–orbit coupling or phonons, as the bare bands' conductivity masses, averaged over each edge's carriers at 300 K", "program": "The DFT code and BoltzTraP2 26.3.1"}, "notes": ["A carrier's mass is the harmonic mean over directions.", "The distance to the next band is the least at one k-point, among the states within 0.1 eV of the edge.", "Spin–orbit coupling on its heavy atoms can change the masses markedly.", "The remaining notes are on the crystal's structure and ground state.", "r²SCAN puts Cu's and Ag's filled d levels too high, so such a compound's gap is typically 1 to 2 eV too narrow, and can close."], "caution": "Some of these results are doubtful; see the notes after them.", "values": {"electron_mass_mₑ": 4.6, "electron_masses_by_direction_mₑ": {"along b": 3.2, "at 6° from the normal to the bc plane": 4.3, "at 6° from c": 9.3}, "electron_density_of_states_mass_mₑ": 5.8, "effective_density_of_conduction_states_at_300_K_per_cm3": 3.5e+20, "conduction_bottom_at": "Γ", "distance_to_the_next_conduction_band_eV": 1.56, "hole_mass_mₑ": 2.6, "hole_masses_by_direction_mₑ": {"at 4° from the normal to the bc plane": 1.6, "at 4° from c": 3.6, "along b": 4.0}, "hole_density_of_states_mass_mₑ": 6.4, "effective_density_of_valence_states_at_300_K_per_cm3": 4.1e+20, "valence_top_at": "Γ", "distance_to_the_next_valence_band_eV": 0.03}, "structure": {"cell": {"a": 10.946, "b": 6.151, "c": 6.553, "beta": 126.13}, "sites": [["Tl", "2a", 0, 0, 0], ["Tl", "4i", 0.2459, 0, 0.757], ["Ag", "2d", 0, 0.5, 0.5], ["F", "4i", 0.237, 0, 0.3212], ["F", "8j", 0.0543, 0.2476, 0.8252]], "relaxed_in": "r²SCAN", "starting_structure": "a calculated one from the Alexandria database"}, "ground_state": {"method": "r²SCAN", "program": "dft", "energy_above_hull_meV_per_atom": 0, "magnetic_order": "none"}, "notes_on_the_results": {"notes": ["The remaining notes are on the crystal's structure and ground state.", "The crystal's relaxation began in space group P2_1/c with 20 atoms in the primitive cell, and ended within 0.03 Å of the higher symmetry of space group C2/m."], "on_the_method": {"known_error": "We have no test on bands as narrow as its electrons', whose masses depend strongly on the functional, and whose real carriers often hop as small polarons, while in our tests the holes' masses of nine semiconductors were 13% off HSE06's."}}, "run_times": {"this_property": ["r²SCAN single point with band energies (10 atoms, 48 k-points, bands at 86 k-points): 15 s on 4 vCPUs (Intel Xeon).", "r²SCAN single point with band energies, 4 runs (10 atoms, 48 k-points): from 8 s (bands at 293 k-points) to 28 s (bands at 320 k-points) on 16 vCPUs, summing to 69 s.", "BoltzTraP2, band interpolation and Boltzmann transport (10 atoms, 3 bands, 617 irreducible k-points): 6 s on 4 vCPUs (AMD EPYC).", "Together these used 20 vCPU-minutes."]}}